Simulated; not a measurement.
{"material": "amorphous Al₀.₇Ta₀.₃O₁.₈ on 4H-SiC", "family": "amorphous insulators on GaN and silicon carbide", "design": {"channel": "4H-SiC", "host": "Al", "guest": "Ta", "share": 0.3, "nitrogen": 0}, "what": "one periodic stack of amorphous Al₀.₇Ta₀.₃O₁.₈ and 4H-SiC(0001), with two interfaces", "formula": "Al28Ta12C120H24O84Si120", "method": "Quenched from the melt with the learned potential PET-MAD, and partly relaxed in r²SCAN with the channel's inner planes held. The barriers use this stack's line-up, HSE06 edges for the channel, and dielectric-dependent PBE0 edges for the vibrating glass. The channel is two mirrored halves, whose backs are capped with hydrogen and face each other across a gap.", "check_against_measurements": {"summary": "Barriers for holes were compared with 18 photoemission values from three groups, mostly of simple oxides on GaN. A change of insulator within one group's values was 0.63 eV off, against 1.03 eV for predicting no change, but among the metal oxides alone it was hardly better than predicting no change. Barriers for electrons failed the same check (1.6 eV off, no better than no change), and oxynitrides, the interface's own dipole and the other properties are unchecked.", "properties": {"barrier for holes": {"bar": "missed, with an error in a change of 0.63 eV, where 0.5 was allowed and predicting no change gives 1.03", "least_change_taken_as_resolved": "0.65 eV"}}, "failed": {"barrier for electrons": "an error in a change of 1.63 eV, against a bar of 0.50 and 1.60 for predicting no change"}}, "known_limit": "Against 12 measured cases on GaN and SiC, ten of this method's conduction edges were within about 0.8 eV, as often high as low. MgO's was about 3 eV too low, and that of an oxide of Al and Ti 1.5 eV too high. So a change in the barrier for electrons between insulators was no better than predicting none.", "caveats": ["By our own rule, a cell is partly crystallised if its cations' strongest Bragg peak is over half a perfect crystal's. Glassy ones have 0.15 to 0.4 of it, and some lie between.", "The hybrid's gaps of these glasses can miss those of real films by about 2 eV either way. Silica's is 9.9 eV against a measured 8.9 (Afanas'ev and Stesmans, 2000), and MgO's barriers on GaN are 2.3 eV for holes and 0.1 for electrons, against a measured 1.2 and 2.8 (Supardan and colleagues, 2019)."], "against_photoemission": "This very pair wasn't compared. In the check's Al₂O₃ on 4H-SiC, the insulator's conduction edge over the channel's valence edge is 0.82 eV below one group's measured value, and the barrier for holes is 0.71 eV above one group's measured value. This design may miss by another amount.", "quench_ps": 13.8, "partly_crystallised": false, "strongest_bragg_peak_of_the_cations": 0.194, "barriers_ev": {"electrons": 0.45, "holes": 3.057}, "r2scan_gap_at_one_k_point_ev": 2.141, "largest_force_left_ev_angstrom": 0.04, "structure_from_learned_potential": {"lattice_angstrom": [[9.228, 5.328, 0.0], [-9.228, 5.328, 0.0], [0.0, 0.0, 44.941]], "sites_fractional": [["Si", 0.9974, 0.5019, 0.6106], ["Si", 0.1732, 0.8356, 0.6091], ["Si", 0.0036, 0.9988, 0.6108], ["Si", 0.1639, 0.3286, 0.6121], ["Si", 0.334, 0.6695, 0.6102], ["Si", 0.3341, 0.1664, 0.6089], ["Si", 0.5013, 0.4977, 0.6095], ["Si", 0.6667, 0.8263, 0.6113], ["Si", 0.5066, 0.0003, 0.6106], ["Si", 0.6666, 0.3313, 0.6093], ["Si", 0.8334, 0.6654, 0.6075], ["Si", 0.8354, 0.1612, 0.6121], ["C", 0.1673, 0.6665, 0.5958], ["C", 0.3396, 0.0012, 0.5958], ["C", 0.1662, 0.165, 0.5958], ["C", 0.3326, 0.4988, 0.5981], ["C", 0.5035, 0.8328, 0.5963], ["C", 0.5001, 0.3327, 0.5949], ["C", 0.6654, 0.664, 0.5951], ["C", 0.8346, 0.9953, 0.5971], ["C", 0.6713, 0.1653, 0.5967], ["C", 0.832, 0.4983, 0.5949], ["C", 0.0042, 0.8339, 0.5961], ["C", 0.999, 0.3323, 0.5977], ["Si", 0.1666, 0.6666, 0.5539], ["Si", 0.3349, 0.0003, 0.5538], ["Si", 0.1661, 0.1664, 0.554], ["Si", 0.3328, 0.4995, 0.5546], ["Si", 0.5009, 0.8335, 0.5541], ["Si", 0.5, 0.3335, 0.5535], ["Si", 0.6659, 0.6662, 0.5534], ["Si", 0.8335, 0.9992, 0.5545], ["Si", 0.6677, 0.1662, 0.5542], ["Si", 0.8329, 0.4993, 0.5534], ["Si", 0.0011, 0.834, 0.5538], ["Si", 0.9994, 0.3328, 0.5548], ["C", 0.1667, 0.5, 0.5399], ["C", 0.3333, 0.8333, 0.5399], ["C", 0.1667, 1.0, 0.5399], ["C", 0.3333, 0.3333, 0.5399], ["C", 0.5, 0.6667, 0.5399], ["C", 0.5, 0.1667, 0.5399], ["C", 0.6667, 0.5, 0.5399], ["C", 0.8333, 0.8333, 0.5399], ["C", 0.6667, 1.0, 0.5399], ["C", 0.8333, 0.3333, 0.5399], ["C", 0.0, 0.6667, 0.5399], ["C", 0.0, 0.1667, 0.5399], ["Si", 0.1667, 0.5, 0.4977], ["Si", 0.3333, 0.8333, 0.4977], ["Si", 0.1667, 1.0, 0.4977], ["Si", 0.3333, 0.3333, 0.4977], ["Si", 0.5, 0.6667, 0.4977], ["Si", 0.5, 0.1667, 0.4977], ["Si", 0.6667, 0.5, 0.4977], ["Si", 0.8333, 0.8333, 0.4977], ["Si", 0.6667, 1.0, 0.4977], ["Si", 0.8333, 0.3333, 0.4977], ["Si", 0.0, 0.6667, 0.4977], ["Si", 0.0, 0.1667, 0.4977], ["C", 0.1667, 0.6667, 0.4837], ["C", 0.3333, 0.0, 0.4837], ["C", 0.1667, 0.1667, 0.4837], ["C", 0.3333, 0.5, 0.4837], ["C", 0.5, 0.8333, 0.4837], ["C", 0.5, 0.3333, 0.4837], ["C", 0.6667, 0.6667, 0.4837], ["C", 0.8333, 0.0, 0.4837], ["C", 0.6667, 0.1667, 0.4837], ["C", 0.8333, 0.5, 0.4837], ["C", 0.0, 0.8333, 0.4837], ["C", 0.0, 0.3333, 0.4837], ["Si", 0.1667, 0.6667, 0.4417], ["Si", 0.3333, 0.0, 0.4417], ["Si", 0.1667, 0.1667, 0.4417], ["Si", 0.3333, 0.5, 0.4417], ["Si", 0.5, 0.8333, 0.4417], ["Si", 0.5, 0.3333, 0.4417], ["Si", 0.6667, 0.6667, 0.4417], ["Si", 0.8333, 0.0, 0.4417], ["Si", 0.6667, 0.1667, 0.4417], ["Si", 0.8333, 0.5, 0.4417], ["Si", 0.0, 0.8333, 0.4417], ["Si", 0.0, 0.3333, 0.4417], ["C", 1.0, 0.5, 0.4278], ["C", 0.1667, 0.8333, 0.4278], ["C", 0.0, 0.0, 0.4278], ["C", 0.1667, 0.3333, 0.4278], ["C", 0.3333, 0.6667, 0.4278], ["C", 0.3333, 0.1667, 0.4278], ["C", 0.5, 0.5, 0.4278], ["C", 0.6667, 0.8333, 0.4278], ["C", 0.5, 1.0, 0.4278], ["C", 0.6667, 0.3333, 0.4278], ["C", 0.8333, 0.6667, 0.4278], ["C", 0.8333, 0.1667, 0.4278], ["Si", 1.0, 0.5, 0.3857], ["Si", 0.1667, 0.8333, 0.3857], ["Si", 0.0, 0.0, 0.3857], ["Si", 0.1667, 0.3333, 0.3857], ["Si", 0.3333, 0.6667, 0.3857], ["Si", 0.3333, 0.1667, 0.3857], ["Si", 0.5, 0.5, 0.3857], ["Si", 0.6667, 0.8333, 0.3857], ["Si", 0.5, 1.0, 0.3857], ["Si", 0.6667, 0.3333, 0.3857], ["Si", 0.8333, 0.6667, 0.3857], ["Si", 0.8333, 0.1667, 0.3857], ["C", 0.1667, 0.6667, 0.3716], ["C", 0.3333, 0.0, 0.3716], ["C", 0.1667, 0.1667, 0.3716], ["C", 0.3333, 0.5, 0.3716], ["C", 0.5, 0.8333, 0.3716], ["C", 0.5, 0.3333, 0.3716], ["C", 0.6667, 0.6667, 0.3716], ["C", 0.8333, 0.0, 0.3716], ["C", 0.6667, 0.1667, 0.3716], ["C", 0.8333, 0.5, 0.3716], ["C", 0.0, 0.8333, 0.3716], ["C", 0.0, 0.3333, 0.3716], ["H", 0.1667, 0.6667, 0.3478], ["H", 0.3333, 0.0, 0.3478], ["H", 0.1667, 0.1667, 0.3478], ["H", 0.3333, 0.5, 0.3478], ["H", 0.5, 0.8333, 0.3478], ["H", 0.5, 0.3333, 0.3478], ["H", 0.6667, 0.6667, 0.3478], ["H", 0.8333, 0.0, 0.3478], ["H", 0.6667, 0.1667, 0.3478], ["H", 0.8333, 0.5, 0.3478], ["H", 0.0, 0.8333, 0.3478], ["H", 0.0, 0.3333, 0.3478], ["Si", 0.9942, 0.5021, 0.0008], ["Si", 0.1676, 0.8394, 0.9985], ["Si", 0.002, 0.0102, 0.9988], ["Si", 0.1634, 0.3395, 0.0006], ["Si", 0.33, 0.6674, 0.0006], ["Si", 0.3317, 0.1663, 0.9992], ["Si", 0.4975, 0.5054, 0.9998], ["Si", 0.6633, 0.8329, 1.0], ["Si", 0.4992, 0.0008, 1.0], ["Si", 0.6653, 0.3333, 0.9973], ["Si", 0.8327, 0.6681, 0.0005], ["Si", 0.8293, 0.1639, 0.9985], ["C", 0.1638, 0.6696, 0.0135], ["C", 0.333, 0.0013, 0.0141], ["C", 0.168, 0.173, 0.0137], ["C", 0.3308, 0.5021, 0.0147], ["C", 0.4971, 0.8328, 0.0144], ["C", 0.4996, 0.3361, 0.012], ["C", 0.6664, 0.6686, 0.0139], ["C", 0.8313, 0.0003, 0.0136], ["C", 0.6663, 0.1687, 0.0133], ["C", 0.8286, 0.4997, 0.0141], ["C", 0.0003, 0.839, 0.0125], ["C", 0.9938, 0.3332, 0.0138], ["Si", 0.1664, 0.6677, 0.0558], ["Si", 0.3332, 0.9999, 0.0558], ["Si", 0.1671, 0.1679, 0.0557], ["Si", 0.3329, 0.5001, 0.0563], ["Si", 0.4994, 0.8332, 0.056], ["Si", 0.5002, 0.3337, 0.055], ["Si", 0.6667, 0.6671, 0.0559], ["Si", 0.833, 0.0001, 0.0556], ["Si", 0.667, 0.1675, 0.0554], ["Si", 0.832, 0.4992, 0.0559], ["Si", 0.0003, 0.8348, 0.0553], ["Si", 0.9983, 0.3327, 0.0559], ["C", 0.1667, 0.5, 0.0699], ["C", 0.3333, 0.8333, 0.0699], ["C", 0.1667, 1.0, 0.0699], ["C", 0.3333, 0.3333, 0.0699], ["C", 0.5, 0.6667, 0.0699], ["C", 0.5, 0.1667, 0.0699], ["C", 0.6667, 0.5, 0.0699], ["C", 0.8333, 0.8333, 0.0699], ["C", 0.6667, 1.0, 0.0699], ["C", 0.8333, 0.3333, 0.0699], ["C", 0.0, 0.6667, 0.0699], ["C", 0.0, 0.1667, 0.0699], ["Si", 0.1667, 0.5, 0.1121], ["Si", 0.3333, 0.8333, 0.1121], ["Si", 0.1667, 1.0, 0.1121], ["Si", 0.3333, 0.3333, 0.1121], ["Si", 0.5, 0.6667, 0.1121], ["Si", 0.5, 0.1667, 0.1121], ["Si", 0.6667, 0.5, 0.1121], ["Si", 0.8333, 0.8333, 0.1121], ["Si", 0.6667, 1.0, 0.1121], ["Si", 0.8333, 0.3333, 0.1121], ["Si", 0.0, 0.6667, 0.1121], ["Si", 0.0, 0.1667, 0.1121], ["C", 0.1667, 0.6667, 0.1261], ["C", 0.3333, 0.0, 0.1261], ["C", 0.1667, 0.1667, 0.1261], ["C", 0.3333, 0.5, 0.1261], ["C", 0.5, 0.8333, 0.1261], ["C", 0.5, 0.3333, 0.1261], ["C", 0.6667, 0.6667, 0.1261], ["C", 0.8333, 0.0, 0.1261], ["C", 0.6667, 0.1667, 0.1261], ["C", 0.8333, 0.5, 0.1261], ["C", 0.0, 0.8333, 0.1261], ["C", 0.0, 0.3333, 0.1261], ["Si", 0.1667, 0.6667, 0.1681], ["Si", 0.3333, 0.0, 0.1681], ["Si", 0.1667, 0.1667, 0.1681], ["Si", 0.3333, 0.5, 0.1681], ["Si", 0.5, 0.8333, 0.1681], ["Si", 0.5, 0.3333, 0.1681], ["Si", 0.6667, 0.6667, 0.1681], ["Si", 0.8333, 0.0, 0.1681], ["Si", 0.6667, 0.1667, 0.1681], ["Si", 0.8333, 0.5, 0.1681], ["Si", 0.0, 0.8333, 0.1681], ["Si", 0.0, 0.3333, 0.1681], ["C", 1.0, 0.5, 0.182], ["C", 0.1667, 0.8333, 0.182], ["C", 0.0, 0.0, 0.182], ["C", 0.1667, 0.3333, 0.182], ["C", 0.3333, 0.6667, 0.182], ["C", 0.3333, 0.1667, 0.182], ["C", 0.5, 0.5, 0.182], ["C", 0.6667, 0.8333, 0.182], ["C", 0.5, 1.0, 0.182], ["C", 0.6667, 0.3333, 0.182], ["C", 0.8333, 0.6667, 0.182], ["C", 0.8333, 0.1667, 0.182], ["Si", 1.0, 0.5, 0.2241], ["Si", 0.1667, 0.8333, 0.2241], ["Si", 0.0, 0.0, 0.2241], ["Si", 0.1667, 0.3333, 0.2241], ["Si", 0.3333, 0.6667, 0.2241], ["Si", 0.3333, 0.1667, 0.2241], ["Si", 0.5, 0.5, 0.2241], ["Si", 0.6667, 0.8333, 0.2241], ["Si", 0.5, 1.0, 0.2241], ["Si", 0.6667, 0.3333, 0.2241], ["Si", 0.8333, 0.6667, 0.2241], ["Si", 0.8333, 0.1667, 0.2241], ["C", 0.1667, 0.6667, 0.2381], ["C", 0.3333, 0.0, 0.2381], ["C", 0.1667, 0.1667, 0.2381], ["C", 0.3333, 0.5, 0.2381], ["C", 0.5, 0.8333, 0.2381], ["C", 0.5, 0.3333, 0.2381], ["C", 0.6667, 0.6667, 0.2381], ["C", 0.8333, 0.0, 0.2381], ["C", 0.6667, 0.1667, 0.2381], ["C", 0.8333, 0.5, 0.2381], ["C", 0.0, 0.8333, 0.2381], ["C", 0.0, 0.3333, 0.2381], ["H", 0.1667, 0.6667, 0.2619], ["H", 0.3333, 0.0, 0.2619], ["H", 0.1667, 0.1667, 0.2619], ["H", 0.3333, 0.5, 0.2619], ["H", 0.5, 0.8333, 0.2619], ["H", 0.5, 0.3333, 0.2619], ["H", 0.6667, 0.6667, 0.2619], ["H", 0.8333, 0.0, 0.2619], ["H", 0.6667, 0.1667, 0.2619], ["H", 0.8333, 0.5, 0.2619], ["H", 0.0, 0.8333, 0.2619], ["H", 0.0, 0.3333, 0.2619], ["O", 0.6476, 0.1094, 0.913], ["Ta", 0.1241, 0.5169, 0.8796], ["O", 0.907, 0.6894, 0.7437], ["O", 0.3435, 0.2808, 0.7509], ["Al", 0.5989, 0.2446, 0.7171], ["Ta", 0.1284, 0.5787, 0.7813], ["O", 0.7771, 0.9843, 0.7011], ["O", 0.4596, 0.2586, 0.6985], ["O", 0.6899, 0.1694, 0.6991], ["O", 0.9531, 0.1285, 0.7587], ["O", 0.9386, 0.8486, 0.7973], ["Al", 0.7342, 0.9111, 0.8386], ["O", 0.4929, 0.5316, 0.9643], ["Al", 0.9473, 0.9088, 0.8934], ["Al", 0.7434, 0.587, 0.723], ["O", 0.0577, 0.3693, 0.802], ["O", 0.6503, 0.325, 0.6451], ["O", 0.1223, 0.7525, 0.8049], ["O", 0.6609, 0.0164, 0.7514], ["O", 0.3251, 0.1458, 0.9635], ["Al", 0.546, 0.0642, 0.7723], ["O", 0.0255, 0.3597, 0.9156], ["O", 0.2132, 0.9781, 0.8359], ["O", 0.5168, 0.4931, 0.6474], ["O", 0.2786, 0.9645, 0.697], ["Al", 0.8979, 0.5804, 0.6703], ["O", 0.4465, 0.2096, 0.9124], ["Ta", 0.026, 0.1889, 0.9328], ["Al", 0.0276, 0.1668, 0.6713], ["Al", 0.1952, 0.3396, 0.8223], ["Al", 0.4477, 0.3641, 0.7835], ["O", 0.0183, 0.0049, 0.6484], ["O", 0.4385, 0.2218, 0.8041], ["O", 0.0684, 0.6182, 0.9151], ["O", 0.4661, 0.1144, 0.7435], ["O", 0.8225, 0.1418, 0.9615], ["O", 0.1736, 0.8531, 0.9618], ["Al", 0.6707, 0.6519, 0.6664], ["Al", 0.65, 0.9901, 0.9432], ["Al", 0.0469, 0.7932, 0.7723], ["O", 0.8785, 0.7292, 0.9063], ["O", 0.0181, 0.0488, 0.9633], ["O", 0.8684, 0.2983, 0.7461], ["Al", 0.7485, 0.6587, 0.8124], ["Ta", 0.4663, 0.6429, 0.9326], ["Al", 0.6715, 0.0243, 0.6733], ["O", 0.6371, 0.7401, 0.8157], ["O", 0.9462, 0.5138, 0.7051], ["O", 0.3161, 0.6503, 0.9638], ["O", 0.752, 0.4326, 0.9057], ["O", 0.119, 0.9752, 0.7538], ["O", 0.9892, 0.2542, 0.7012], ["O", 0.6769, 0.4064, 0.7391], ["O", 0.9002, 0.0309, 0.9091], ["Ta", 0.3374, 0.8267, 0.6756], ["Ta", 0.6232, 0.8249, 0.7307], ["O", 0.3548, 0.2811, 0.8623], ["O", 0.833, 0.1323, 0.6489], ["Al", 0.061, 0.6957, 0.7177], ["O", 0.187, 0.4162, 0.856], ["O", 0.1479, 0.3076, 0.6478], ["O", 0.3331, 0.6951, 0.6461], ["O", 0.3627, 0.9177, 0.9109], ["Ta", 0.2858, 0.1215, 0.7255], ["Ta", 0.4341, 0.1801, 0.8445], ["O", 0.5523, 0.8342, 0.9162], ["Al", 0.053, 0.9831, 0.8278], ["Ta", 0.2762, 0.0009, 0.9309], ["Ta", 0.881, 0.2131, 0.7863], ["Al", 0.9514, 0.9672, 0.7644], ["O", 0.6469, 0.501, 0.7882], ["O", 0.6745, 0.3343, 0.9608], ["O", 0.9468, 0.4606, 0.8621], ["O", 0.2356, 0.7053, 0.8608], ["O", 0.8264, 0.6692, 0.6437], ["O", 0.6415, 0.6765, 0.7072], ["Al", 0.7465, 0.4099, 0.7749], ["Ta", 0.2945, 0.846, 0.8297], ["O", 0.3413, 0.1766, 0.645], ["O", 0.1299, 0.9704, 0.9045], ["O", 0.4348, 0.9449, 0.7993], ["O", 0.5107, 0.0022, 0.9641], ["O", 0.2113, 0.6864, 0.6998], ["O", 0.3028, 0.6631, 0.8064], ["Al", 0.5242, 0.9541, 0.8889], ["O", 0.149, 0.4921, 0.7476], ["O", 0.9943, 0.5121, 0.9642], ["O", 0.2798, 0.5689, 0.9134], ["O", 0.4907, 0.5174, 0.9071], ["O", 0.8361, 0.6566, 0.9643], ["O", 0.1549, 0.7341, 0.7528], ["O", 0.1425, 0.1052, 0.6968], ["O", 0.6266, 0.297, 0.8537], ["Al", 0.4599, 0.6515, 0.7972], ["O", 0.1938, 0.8583, 0.6459], ["O", 0.7803, 0.8444, 0.7521], ["O", 0.5195, 0.9943, 0.6478], ["O", 0.7212, 0.5241, 0.6861], ["O", 0.661, 0.8019, 0.6479], ["O", 0.9265, 0.5101, 0.7859], ["Al", 0.1236, 0.9449, 0.6724], ["O", 0.1459, 0.3584, 0.9645], ["Ta", 0.8922, 0.5952, 0.9295], ["Al", 0.14, 0.514, 0.9428], ["Al", 0.8175, 0.1407, 0.7227], ["O", 0.6475, 0.8322, 0.9636], ["O", 0.4888, 0.7031, 0.7595], ["Al", 0.4983, 0.3205, 0.6614], ["O", 0.4335, 0.0048, 0.8578], ["O", 0.9049, 0.9195, 0.8539], ["O", 0.8078, 0.0587, 0.8124], ["O", 0.9852, 0.5208, 0.6458], ["O", 0.6091, 0.9087, 0.8611], ["O", 0.7924, 0.5999, 0.8433], ["O", 0.2036, 0.2468, 0.916], ["Al", 0.3787, 0.3282, 0.9009], ["Al", 0.0157, 0.4097, 0.7195], ["O", 0.0024, 0.7676, 0.6883], ["Al", 0.6253, 0.2569, 0.9245], ["Al", 0.7815, 0.4586, 0.8639], ["O", 0.5102, 0.868, 0.6971], ["O", 0.1159, 0.1566, 0.8151], ["O", 0.3696, 0.4549, 0.8026], ["O", 0.6972, 0.2305, 0.7888]]}, "structure_after_r2scan": {"lattice_angstrom": [[9.228, 5.328, 0.0], [-9.228, 5.328, 0.0], [0.0, 0.0, 44.941]], "sites_fractional": [["Si", 0.9971, 0.5012, 0.6106], ["Si", 0.1724, 0.8347, 0.6091], ["Si", 0.0034, 0.9979, 0.6106], ["Si", 0.1634, 0.3278, 0.612], ["Si", 0.3333, 0.6682, 0.61], ["Si", 0.3339, 0.166, 0.6089], ["Si", 0.5013, 0.497, 0.6095], ["Si", 0.6666, 0.8254, 0.6112], ["Si", 0.5059, 0.9992, 0.6104], ["Si", 0.6664, 0.3302, 0.6092], ["Si", 0.8334, 0.6645, 0.6076], ["Si", 0.8351, 0.1604, 0.6118], ["C", 0.1669, 0.6657, 0.5959], ["C", 0.3388, 0.0004, 0.596], ["C", 0.1662, 0.1644, 0.5958], ["C", 0.3325, 0.4981, 0.5982], ["C", 0.503, 0.8318, 0.5964], ["C", 0.5, 0.332, 0.5949], ["C", 0.6657, 0.6632, 0.5952], ["C", 0.8344, 0.9947, 0.5972], ["C", 0.6708, 0.1645, 0.5968], ["C", 0.8317, 0.4975, 0.595], ["C", 0.0035, 0.8328, 0.5962], ["C", 0.9988, 0.3319, 0.5977], ["Si", 0.1665, 0.6664, 0.5539], ["Si", 0.3348, 0.0001, 0.5538], ["Si", 0.1661, 0.1662, 0.554], ["Si", 0.3328, 0.4993, 0.5546], ["Si", 0.5009, 0.8333, 0.5541], ["Si", 0.5, 0.3334, 0.5534], ["Si", 0.6659, 0.6659, 0.5535], ["Si", 0.8335, 0.999, 0.5545], ["Si", 0.6678, 0.1661, 0.5542], ["Si", 0.8328, 0.4991, 0.5535], ["Si", 0.001, 0.8338, 0.5538], ["Si", 0.9992, 0.3328, 0.5548], ["C", 0.1667, 0.5, 0.5399], ["C", 0.3333, 0.8333, 0.5399], ["C", 0.1667, 1.0, 0.5399], ["C", 0.3333, 0.3333, 0.5399], ["C", 0.5, 0.6667, 0.5399], ["C", 0.5, 0.1667, 0.5399], ["C", 0.6667, 0.5, 0.5399], ["C", 0.8333, 0.8333, 0.5399], ["C", 0.6667, 1.0, 0.5399], ["C", 0.8333, 0.3333, 0.5399], ["C", 0.0, 0.6667, 0.5399], ["C", 0.0, 0.1667, 0.5399], ["Si", 0.1667, 0.5, 0.4977], ["Si", 0.3333, 0.8333, 0.4977], ["Si", 0.1667, 1.0, 0.4977], ["Si", 0.3333, 0.3333, 0.4977], ["Si", 0.5, 0.6667, 0.4977], ["Si", 0.5, 0.1667, 0.4977], ["Si", 0.6667, 0.5, 0.4977], ["Si", 0.8333, 0.8333, 0.4977], ["Si", 0.6667, 1.0, 0.4977], ["Si", 0.8333, 0.3333, 0.4977], ["Si", 0.0, 0.6667, 0.4977], ["Si", 0.0, 0.1667, 0.4977], ["C", 0.1667, 0.6667, 0.4837], ["C", 0.3333, 0.0, 0.4837], ["C", 0.1667, 0.1667, 0.4837], ["C", 0.3333, 0.5, 0.4837], ["C", 0.5, 0.8333, 0.4837], ["C", 0.5, 0.3333, 0.4837], ["C", 0.6667, 0.6667, 0.4837], ["C", 0.8333, 0.0, 0.4837], ["C", 0.6667, 0.1667, 0.4837], ["C", 0.8333, 0.5, 0.4837], ["C", 0.0, 0.8333, 0.4837], ["C", 0.0, 0.3333, 0.4837], ["Si", 0.1667, 0.6667, 0.4417], ["Si", 0.3333, 0.0, 0.4417], ["Si", 0.1667, 0.1667, 0.4417], ["Si", 0.3333, 0.5, 0.4417], ["Si", 0.5, 0.8333, 0.4417], ["Si", 0.5, 0.3333, 0.4417], ["Si", 0.6667, 0.6667, 0.4417], ["Si", 0.8333, 0.0, 0.4417], ["Si", 0.6667, 0.1667, 0.4417], ["Si", 0.8333, 0.5, 0.4417], ["Si", 0.0, 0.8333, 0.4417], ["Si", 0.0, 0.3333, 0.4417], ["C", 1.0, 0.5, 0.4278], ["C", 0.1667, 0.8333, 0.4278], ["C", 0.0, 0.0, 0.4278], ["C", 0.1667, 0.3333, 0.4278], ["C", 0.3333, 0.6667, 0.4278], ["C", 0.3333, 0.1667, 0.4278], ["C", 0.5, 0.5, 0.4278], ["C", 0.6667, 0.8333, 0.4278], ["C", 0.5, 1.0, 0.4278], ["C", 0.6667, 0.3333, 0.4278], ["C", 0.8333, 0.6667, 0.4278], ["C", 0.8333, 0.1667, 0.4278], ["Si", 1.0, 0.5, 0.3857], ["Si", 0.1667, 0.8333, 0.3857], ["Si", 0.0, 0.0, 0.3857], ["Si", 0.1667, 0.3333, 0.3857], ["Si", 0.3333, 0.6667, 0.3857], ["Si", 0.3333, 0.1667, 0.3857], ["Si", 0.5, 0.5, 0.3857], ["Si", 0.6667, 0.8333, 0.3857], ["Si", 0.5, 1.0, 0.3857], ["Si", 0.6667, 0.3333, 0.3857], ["Si", 0.8333, 0.6667, 0.3857], ["Si", 0.8333, 0.1667, 0.3857], ["C", 0.1667, 0.6667, 0.3716], ["C", 0.3333, 0.0, 0.3716], ["C", 0.1667, 0.1667, 0.3716], ["C", 0.3333, 0.5, 0.3716], ["C", 0.5, 0.8333, 0.3716], ["C", 0.5, 0.3333, 0.3716], ["C", 0.6667, 0.6667, 0.3716], ["C", 0.8333, 0.0, 0.3716], ["C", 0.6667, 0.1667, 0.3716], ["C", 0.8333, 0.5, 0.3716], ["C", 0.0, 0.8333, 0.3716], ["C", 0.0, 0.3333, 0.3716], ["H", 0.1667, 0.6667, 0.3478], ["H", 0.3333, 0.0, 0.3478], ["H", 0.1667, 0.1667, 0.3478], ["H", 0.3333, 0.5, 0.3478], ["H", 0.5, 0.8333, 0.3478], ["H", 0.5, 0.3333, 0.3478], ["H", 0.6667, 0.6667, 0.3478], ["H", 0.8333, 0.0, 0.3478], ["H", 0.6667, 0.1667, 0.3478], ["H", 0.8333, 0.5, 0.3478], ["H", 0.0, 0.8333, 0.3478], ["H", 0.0, 0.3333, 0.3478], ["Si", 0.995, 0.5018, 0.001], ["Si", 0.1677, 0.8383, 0.9988], ["Si", 0.0023, 0.0091, 0.9991], ["Si", 0.1639, 0.3387, 0.0008], ["Si", 0.3306, 0.6667, 0.0008], ["Si", 0.3322, 0.1657, 0.9992], ["Si", 0.4977, 0.5046, 1.0], ["Si", 0.6636, 0.8323, 0.0001], ["Si", 0.4996, 0.0007, 0.0], ["Si", 0.6664, 0.3336, 0.9974], ["Si", 0.8331, 0.6676, 0.0006], ["Si", 0.8299, 0.1635, 0.9987], ["C", 0.1644, 0.6692, 0.0135], ["C", 0.3333, 0.0008, 0.014], ["C", 0.1686, 0.1724, 0.0137], ["C", 0.3312, 0.5014, 0.0147], ["C", 0.4975, 0.8328, 0.0142], ["C", 0.4999, 0.3356, 0.0118], ["C", 0.6668, 0.668, 0.0138], ["C", 0.8318, 0.9997, 0.0135], ["C", 0.6667, 0.1685, 0.0131], ["C", 0.8295, 0.4996, 0.014], ["C", 0.0005, 0.8382, 0.0125], ["C", 0.9945, 0.3329, 0.0137], ["Si", 0.1666, 0.6676, 0.0558], ["Si", 0.3332, 0.9998, 0.0558], ["Si", 0.1673, 0.1679, 0.0557], ["Si", 0.3329, 0.4999, 0.0563], ["Si", 0.4993, 0.8331, 0.056], ["Si", 0.5002, 0.3336, 0.055], ["Si", 0.6668, 0.667, 0.0559], ["Si", 0.833, 0.9998, 0.0557], ["Si", 0.6671, 0.1674, 0.0554], ["Si", 0.832, 0.4991, 0.0559], ["Si", 0.0003, 0.8347, 0.0554], ["Si", 0.9981, 0.3326, 0.0559], ["C", 0.1667, 0.5, 0.0699], ["C", 0.3333, 0.8333, 0.0699], ["C", 0.1667, 1.0, 0.0699], ["C", 0.3333, 0.3333, 0.0699], ["C", 0.5, 0.6667, 0.0699], ["C", 0.5, 0.1667, 0.0699], ["C", 0.6667, 0.5, 0.0699], ["C", 0.8333, 0.8333, 0.0699], ["C", 0.6667, 1.0, 0.0699], ["C", 0.8333, 0.3333, 0.0699], ["C", 0.0, 0.6667, 0.0699], ["C", 0.0, 0.1667, 0.0699], ["Si", 0.1667, 0.5, 0.1121], ["Si", 0.3333, 0.8333, 0.1121], ["Si", 0.1667, 1.0, 0.1121], ["Si", 0.3333, 0.3333, 0.1121], ["Si", 0.5, 0.6667, 0.1121], ["Si", 0.5, 0.1667, 0.1121], ["Si", 0.6667, 0.5, 0.1121], ["Si", 0.8333, 0.8333, 0.1121], ["Si", 0.6667, 1.0, 0.1121], ["Si", 0.8333, 0.3333, 0.1121], ["Si", 0.0, 0.6667, 0.1121], ["Si", 0.0, 0.1667, 0.1121], ["C", 0.1667, 0.6667, 0.1261], ["C", 0.3333, 0.0, 0.1261], ["C", 0.1667, 0.1667, 0.1261], ["C", 0.3333, 0.5, 0.1261], ["C", 0.5, 0.8333, 0.1261], ["C", 0.5, 0.3333, 0.1261], ["C", 0.6667, 0.6667, 0.1261], ["C", 0.8333, 0.0, 0.1261], ["C", 0.6667, 0.1667, 0.1261], ["C", 0.8333, 0.5, 0.1261], ["C", 0.0, 0.8333, 0.1261], ["C", 0.0, 0.3333, 0.1261], ["Si", 0.1667, 0.6667, 0.1681], ["Si", 0.3333, 0.0, 0.1681], ["Si", 0.1667, 0.1667, 0.1681], ["Si", 0.3333, 0.5, 0.1681], ["Si", 0.5, 0.8333, 0.1681], ["Si", 0.5, 0.3333, 0.1681], ["Si", 0.6667, 0.6667, 0.1681], ["Si", 0.8333, 0.0, 0.1681], ["Si", 0.6667, 0.1667, 0.1681], ["Si", 0.8333, 0.5, 0.1681], ["Si", 0.0, 0.8333, 0.1681], ["Si", 0.0, 0.3333, 0.1681], ["C", 1.0, 0.5, 0.182], ["C", 0.1667, 0.8333, 0.182], ["C", 0.0, 0.0, 0.182], ["C", 0.1667, 0.3333, 0.182], ["C", 0.3333, 0.6667, 0.182], ["C", 0.3333, 0.1667, 0.182], ["C", 0.5, 0.5, 0.182], ["C", 0.6667, 0.8333, 0.182], ["C", 0.5, 1.0, 0.182], ["C", 0.6667, 0.3333, 0.182], ["C", 0.8333, 0.6667, 0.182], ["C", 0.8333, 0.1667, 0.182], ["Si", 1.0, 0.5, 0.2241], ["Si", 0.1667, 0.8333, 0.2241], ["Si", 0.0, 0.0, 0.2241], ["Si", 0.1667, 0.3333, 0.2241], ["Si", 0.3333, 0.6667, 0.2241], ["Si", 0.3333, 0.1667, 0.2241], ["Si", 0.5, 0.5, 0.2241], ["Si", 0.6667, 0.8333, 0.2241], ["Si", 0.5, 1.0, 0.2241], ["Si", 0.6667, 0.3333, 0.2241], ["Si", 0.8333, 0.6667, 0.2241], ["Si", 0.8333, 0.1667, 0.2241], ["C", 0.1667, 0.6667, 0.2381], ["C", 0.3333, 0.0, 0.2381], ["C", 0.1667, 0.1667, 0.2381], ["C", 0.3333, 0.5, 0.2381], ["C", 0.5, 0.8333, 0.2381], ["C", 0.5, 0.3333, 0.2381], ["C", 0.6667, 0.6667, 0.2381], ["C", 0.8333, 0.0, 0.2381], ["C", 0.6667, 0.1667, 0.2381], ["C", 0.8333, 0.5, 0.2381], ["C", 0.0, 0.8333, 0.2381], ["C", 0.0, 0.3333, 0.2381], ["H", 0.1667, 0.6667, 0.2619], ["H", 0.3333, 0.0, 0.2619], ["H", 0.1667, 0.1667, 0.2619], ["H", 0.3333, 0.5, 0.2619], ["H", 0.5, 0.8333, 0.2619], ["H", 0.5, 0.3333, 0.2619], ["H", 0.6667, 0.6667, 0.2619], ["H", 0.8333, 0.0, 0.2619], ["H", 0.6667, 0.1667, 0.2619], ["H", 0.8333, 0.5, 0.2619], ["H", 0.0, 0.8333, 0.2619], ["H", 0.0, 0.3333, 0.2619], ["O", 0.6496, 0.1091, 0.9129], ["Ta", 0.1253, 0.5114, 0.88], ["O", 0.9044, 0.6783, 0.7456], ["O", 0.3458, 0.2799, 0.7511], ["Al", 0.5983, 0.2414, 0.717], ["Ta", 0.1335, 0.5747, 0.7817], ["O", 0.7779, 0.982, 0.7008], ["O", 0.4599, 0.2577, 0.6984], ["O", 0.6878, 0.1644, 0.699], ["O", 0.9506, 0.1319, 0.7599], ["O", 0.9411, 0.8496, 0.7977], ["Al", 0.7402, 0.9191, 0.8385], ["O", 0.4918, 0.5294, 0.9642], ["Al", 0.9483, 0.9048, 0.8938], ["Al", 0.7442, 0.5833, 0.7232], ["O", 0.0758, 0.3715, 0.8021], ["O", 0.65, 0.3234, 0.645], ["O", 0.1172, 0.7404, 0.8049], ["O", 0.656, 0.0089, 0.7505], ["O", 0.3267, 0.1447, 0.9633], ["Al", 0.5448, 0.0593, 0.7718], ["O", 0.0273, 0.3577, 0.9153], ["O", 0.212, 0.9705, 0.8354], ["O", 0.5177, 0.4923, 0.6474], ["O", 0.2785, 0.9633, 0.697], ["Al", 0.8974, 0.5777, 0.6703], ["O", 0.4501, 0.2101, 0.9123], ["Ta", 0.0264, 0.1853, 0.9332], ["Al", 0.0216, 0.1643, 0.6703], ["Al", 0.2036, 0.3369, 0.8232], ["Al", 0.4516, 0.3643, 0.7835], ["O", 0.0174, 0.0028, 0.6484], ["O", 0.4391, 0.221, 0.8043], ["O", 0.0684, 0.6152, 0.9147], ["O", 0.4644, 0.1096, 0.7429], ["O", 0.8237, 0.1411, 0.9614], ["O", 0.1737, 0.85, 0.9618], ["Al", 0.6715, 0.6508, 0.6663], ["Al", 0.6506, 0.9898, 0.9436], ["Al", 0.0491, 0.7936, 0.7725], ["O", 0.8796, 0.7248, 0.9064], ["O", 0.0186, 0.0469, 0.9634], ["O", 0.8653, 0.2942, 0.7452], ["Al", 0.7524, 0.6606, 0.8132], ["Ta", 0.4686, 0.6432, 0.9331], ["Al", 0.6704, 0.02, 0.6731], ["O", 0.6438, 0.7447, 0.8159], ["O", 0.9476, 0.5118, 0.7051], ["O", 0.3167, 0.649, 0.9637], ["O", 0.7547, 0.4295, 0.9054], ["O", 0.1201, 0.9746, 0.7542], ["O", 0.9883, 0.2498, 0.7012], ["O", 0.6747, 0.4026, 0.7394], ["O", 0.9013, 0.0278, 0.9091], ["Ta", 0.3374, 0.8244, 0.6753], ["Ta", 0.6258, 0.8225, 0.7307], ["O", 0.3574, 0.2793, 0.8626], ["O", 0.833, 0.1304, 0.6488], ["Al", 0.0623, 0.6922, 0.718], ["O", 0.1909, 0.4124, 0.8568], ["O", 0.146, 0.3057, 0.6476], ["O", 0.3317, 0.6923, 0.6462], ["O", 0.3646, 0.9185, 0.9105], ["Ta", 0.2863, 0.1212, 0.7253], ["Ta", 0.4383, 0.1802, 0.8446], ["O", 0.5538, 0.8343, 0.9161], ["Al", 0.055, 0.9811, 0.8284], ["Ta", 0.2767, 0.9981, 0.9313], ["Ta", 0.8871, 0.2285, 0.787], ["Al", 0.9556, 0.9737, 0.7655], ["O", 0.6523, 0.5019, 0.7889], ["O", 0.6787, 0.337, 0.9606], ["O", 0.9495, 0.4558, 0.8616], ["O", 0.2386, 0.7014, 0.8606], ["O", 0.8266, 0.6678, 0.644], ["O", 0.6453, 0.6751, 0.7071], ["Al", 0.7467, 0.4079, 0.7751], ["Ta", 0.2946, 0.8424, 0.8299], ["O", 0.342, 0.1767, 0.645], ["O", 0.1308, 0.9674, 0.9046], ["O", 0.4323, 0.9409, 0.7989], ["O", 0.5108, 0.002, 0.9639], ["O", 0.2128, 0.6859, 0.7], ["O", 0.309, 0.6628, 0.8061], ["Al", 0.5265, 0.9537, 0.889], ["O", 0.1487, 0.4899, 0.7471], ["O", 0.9956, 0.5115, 0.9641], ["O", 0.281, 0.5667, 0.9136], ["O", 0.4912, 0.5172, 0.9069], ["O", 0.8366, 0.6563, 0.9642], ["O", 0.1533, 0.7293, 0.7531], ["O", 0.1417, 0.102, 0.6971], ["O", 0.6309, 0.2986, 0.853], ["Al", 0.4665, 0.6511, 0.7977], ["O", 0.192, 0.8562, 0.6461], ["O", 0.7888, 0.8502, 0.7511], ["O", 0.5185, 0.9922, 0.6478], ["O", 0.7213, 0.5203, 0.6864], ["O", 0.6617, 0.8014, 0.6479], ["O", 0.9248, 0.475, 0.7875], ["Al", 0.1222, 0.9424, 0.6728], ["O", 0.1459, 0.3561, 0.9644], ["Ta", 0.8928, 0.5906, 0.9302], ["Al", 0.1415, 0.5116, 0.9431], ["Al", 0.8161, 0.1356, 0.7231], ["O", 0.6475, 0.8312, 0.9635], ["O", 0.4962, 0.698, 0.7598], ["Al", 0.499, 0.3195, 0.6612], ["O", 0.4339, 0.0032, 0.8576], ["O", 0.907, 0.9203, 0.8541], ["O", 0.8151, 0.0719, 0.8132], ["O", 0.985, 0.5201, 0.6459], ["O", 0.6099, 0.9102, 0.8605], ["O", 0.799, 0.6006, 0.8436], ["O", 0.2044, 0.2433, 0.9161], ["Al", 0.3801, 0.327, 0.9014], ["Al", 0.0142, 0.4048, 0.7193], ["O", 0.0009, 0.7652, 0.6893], ["Al", 0.6278, 0.2567, 0.9248], ["Al", 0.7865, 0.4584, 0.8641], ["O", 0.5106, 0.8627, 0.6967], ["O", 0.1229, 0.1541, 0.8155], ["O", 0.377, 0.4554, 0.8035], ["O", 0.6916, 0.2256, 0.7878]]}, "definitions": "The barrier for holes is the channel's valence edge less the insulator's, and that for electrons is the insulator's conduction edge less the channel's. By our own rule, the glass's valence edge passes over one filled level for every 20 anions, which in oxides usually puts it 0.2 to 0.7 eV under the highest, and with nitrogen can put it further. Its conduction edge passes over up to as many empty levels that are spread over fewer than ten atoms.", "run_times": ["r²SCAN and HSE06 on the channel's crystal (8 atoms): 8 s on 16 vCPUs (Intel Xeon).", "melt, quench and vibrations of the glass with PET-MAD, 6 runs (112 atoms): 2,034 to 2,178 s each on 4 vCPUs (AMD EPYC).", "r²SCAN relaxation of the glass in the DFT code, 6 runs (112 atoms): 104 to 454 s each on 16 vCPUs (AMD EPYC, Intel Xeon).", "levels of the glass in the DFT code, once with HSE06 and twice with dielectric-dependent PBE0, 6 runs (112 atoms): 170 to 621 s each on 16 vCPUs (AMD EPYC, Intel Xeon).", "melt and quench of the insulator on the channel with PET-MAD, 10 runs (292 atoms): 1,014 to 2,897 s each on 16 vCPUs (AMD EPYC, Intel Xeon).", "r²SCAN relaxation of the stack in the DFT code, 10 runs (388 atoms): 188 to 402 s each on 16 vCPUs (AMD EPYC, Intel Xeon)."]}